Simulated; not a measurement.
{"formula": "BaCu2(AsO4)2", "space_group": "P-1", "property": "band gap and magnetic moments under pressure", "method": {"name": "r²SCAN, from cells of slightly less and more volume with the shape and atoms relaxed, at 0 K", "program": "dft", "known_error": "In our tests of r²SCAN on nine mostly stiff crystals without moments, the gap's dE/d ln V was on average 1.0 eV from the measured one and its dE/dP 7 meV per GPa, though a soft crystal's error per GPa can be many times that, and those tests say nothing of a magnet's slopes."}, "notes": ["The remaining notes are on the crystal's structure and ground state.", "r²SCAN can choose the wrong magnetic order, or give one to a crystal that really has none."], "caution": "Some of these results are doubtful; see the notes after them.", "structure": {"cell": {"a": 5.591, "b": 6.243, "c": 6.158, "alpha": 71.81, "beta": 88.14, "gamma": 70.81}, "sites": [["Ba", "1a", 0, 0, 0], ["Cu", "2i", 0.2259, 0.3322, 0.3179], ["As", "2i", 0.3252, 0.4206, 0.7797], ["O", "2i", 0.114, 0.7003, 0.7262], ["O", "2i", 0.2213, 0.2694, 0.638], ["O", "2i", 0.3301, 0.2432, 0.0549], ["O", "2i", 0.3737, 0.5867, 0.2657]], "relaxed_in": "r²SCAN", "starting_structure": "a calculated one from the Open Quantum Materials Database"}, "values": {"gap_slope_with_pressure_meV_per_GPa": 1.2, "gap_slope_with_log_volume_eV": -0.05, "least_direct_gap_slope_with_log_volume_eV": -0.09, "log_moment_slope_with_log_volume": 0.04, "hydrostatic_bulk_modulus_GPa": 45.9}, "ground_state": {"method": "r²SCAN", "program": "dft", "energy_above_hull_meV_per_atom": 33, "band_gap_eV": 1.77, "magnetic_order": "antiferromagnetic"}, "notes_on_the_results": {"notes": ["With 2% less and more volume (steps of 0.02 in ln V), and the shape and atoms relaxed, in the same magnetic order, the pressure changes by +0.96 and −0.88 GPa, which is a bulk modulus of 45.9 GPa. Each 1% of volume changes a by 0.23%, b by 0.48% and c by 0.12%, and the angles too.", "The r²SCAN gap changes by 0 meV when squeezed and by −2 meV when stretched, so dE/d ln V is −0.05 eV and dE/dP is 1.2 meV per GPa. The two sides differ, so that slope is rough.", "The least direct gap changes by +1 meV when squeezed and by −2 meV when stretched, so its dE/d ln V is −0.09 eV and its dE/dP is 2.0 meV per GPa.", "The integral of the spin density's size, which is 0.16 μB per atom, changes by −0.08% when squeezed and by +0.08% when stretched, so d ln m/d ln V is 0.04.", "A slope of under 1 eV in the volume is within the method's error, so even its sign is unsure.", "The remaining notes are on the crystal's structure and ground state.", "The crystal's relaxation moved far from the starting structure.", "Another structure of this formula, a measured one (COD 2002702) in space group P2_1/c, lies 22 meV per atom below the crystal.", "Without a U, the gap in r²SCAN of a compound with moments on an open d shell can be several times too narrow."]}, "run_times": {"this_property": ["r²SCAN relaxation in a fixed cell, 9 runs (26 atoms, 120 k-points, spin-polarised): from 68 s (2 steps) to 3.4 min (5 steps) on 16 vCPUs (Intel Xeon), summing to 20 min.", "r²SCAN single point with band energies, 3 runs (26 atoms, 120 k-points, bands at 60 k-points, spin-polarised): 82 s to 1.7 min each on 16 vCPUs (Intel Xeon), summing to 4.5 min.", "Together these used 6.4 vCPU-hours."]}}